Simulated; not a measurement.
{"formula": "TiSi2", "space_group": "Fddd", "property": "dilute substitutional solute", "of": {"solute": "La"}, "method": {"name": "r²SCAN supercell, relaxed in a fixed cell and corrected for its strain", "program": "dft", "known_error": "In pure non-magnetic metals, plain r²SCAN missed 22 measured heats of solution by 0.13 eV on average and up to 0.5, 32 changes of volume by 0.6 Å³ and up to 3.8, with transition metals' the worst, and 18 bindings with a vacancy by 0.07 eV and up to 0.2, and all three heats at saturation were 0.3 to 0.7 eV too high; no compound was checked."}, "notes": ["One atom of La took the place of one of Ti or Si in a supercell of 48 atoms that repeats every 9.5 Å, and the atoms were relaxed in the fixed cell. Each of two unlike sites was calculated.", "No site between the atoms was calculated. Each relaxation kept its starting symmetry, so a lower form with less would have been missed. Zero-point motion and the entropy of vibrations are left out.", "The remaining notes are on the crystal's structure and ground state.", "A real form can lie above another if it is made at high pressure or temperature. DFT can also misrank two forms, as r²SCAN puts rutile above anatase, and hcp Co above bcc."], "caution": "Some of these results are doubtful; see the notes after them.", "structure": {"origin_choice": 2, "cell": {"a": 4.777, "b": 8.229, "c": 8.523}, "sites": [["Ti", "8a", 0.125, 0.125, 0.125], ["Si", "16f", 0.125, 0.4624, 0.125]], "relaxed_in": "r²SCAN", "starting_structure": "a measured one from the Crystallography Open Database"}, "values": {"replaces": "Ti", "heat_of_solution_from_its_element_eV": 3.21, "chemical_potential_of_the_replaced_atom_for_that_heat_from_its_element_eV": -1.59, "heat_of_solution_at_saturation_eV": 5.33, "change_of_volume_Å3_per_solute_atom": 26.0}, "ground_state": {"method": "r²SCAN", "program": "dft", "energy_above_hull_meV_per_atom": 23, "magnetic_order": "none"}, "notes_on_the_results": {"notes": ["Its heat of solution on Ti is 3.21 eV, counted from double hcp La (space group P6_3/mmc). That is for the growth of the host that favours the solute most, with a chemical potential, counted from the element at 0 K, of −1.59 eV for Ti, in equilibrium with elemental Si. It would be 3.23 eV on Si, in the growth that favours each. At saturation the heat on Ti is 5.33 eV, with chemical potentials, counted from the elements at 0 K, of −2.12 eV for La and −1.59 eV for Ti, in equilibrium with solid LaSi₂ from the Materials Project. The higher that is, the less dissolves.", "Relaxing moves the nearest atoms: 10 Si by 0.17 Å outwards on average. By the cell's stress and the host's bulk modulus, each atom of La would swell the crystal by 26.0 Å³, or 186% of a mean atom's volume. For the fixed cell's strain, 0.31 eV has been taken off its energy there. For so large a misfit, larger cells changed the heats by up to 0.2 eV in our tests. No moment was put on the solute.", "The remaining notes are on the crystal's structure and ground state.", "The crystal lies 23 meV per atom above another structure of this formula, one from the Materials Project in space group Cmcm."]}, "run_times": {"this_property": ["Choice of a supercell: 3 s on 16 vCPUs (Intel Xeon).", "r²SCAN single point, 3 runs (6 atoms, 12×12×12 k-mesh): 8 to 13 s each on 4 vCPUs, summing to 33 s.", "r²SCAN single point, 4 runs (48 atoms): from 27 s (3×3×3 k-mesh, spin-polarised) to 75 s (6×6×6 k-mesh) on 16 vCPUs (AMD EPYC), summing to 3.6 min.", "r²SCAN relaxation in a fixed cell, 4 runs (48 atoms, 3×3×3 k-mesh): from 22 s (4 steps) to 42 s (7 steps) on 16 vCPUs (AMD EPYC), summing to 1.9 min.", "Together these used 92 vCPU-minutes.", "Its runs, timed or not, include those on the perfect crystal, but not any shared ones behind its elements' energies and its competing phases."]}}